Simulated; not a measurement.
{"material": "CoSi on AlGaN₂(000-1)", "family": "contacts to nitride semiconductors", "design": {"semiconductor": "AlGaN2", "face": "(000-1)", "contact": "CoSi"}, "name": "CoSi on AlGaN₂(000-1)", "semiconductor": "AlGaN2", "semiconductor_face": "(000-1)", "contact": "CoSi", "contact_structure": "FeSi type", "contact_space_group": "P2_13", "spin": "none, so any magnetic order is left out", "terminating_element": null, "segregated_element": null, "method": "Periodic cells of alternating semiconductor and contact, each with two interfaces and its own orientation of the contact, which takes the strain. The learned potential PET-MAD chose each cell's endings and arrangement. Our DFT code then relaxed all but the semiconductor's middle in r²SCAN (PAW, 480 eV). A barrier joins r²SCAN's Fermi level to the bulk's HSE06 band edges through the electrostatic potential in that middle, with spin–orbit coupling in the valence edge. It is the named face's, and the interface energy is the mean of that face's and the opposite one's. The interface energy is against the bulk semiconductor and the strained contact, whose strain energy is the learned potential's, at the chemical potentials given, which are in the middle of any range that is left free, and against the pure element for any added atoms. That with no reservoir has each cell at the potentials that favour it least, of those that the two crystals allow with the difference between the two mixed elements held as given. A relaxation has settled once its forces are under 0.12 eV/Å and the next step promises under 0.03 eV, or once they are under 0.35 eV/Å and two steps have gained under 0.03 eV.", "check_against_measurements": {"summary": "This method failed its comparison with measurements on such contacts. Against published electron barriers of 13 contacts on GaN and AlN, it was 1.16 eV off (root mean square), though studies of n-type and p-type layers differ by more than that among themselves. Within one study, the difference between two contacts was 1.00 eV off, which is worse than the 0.42 eV of predicting none. AlGaN₂, BN, most compounds and interface energies are unchecked. That comparison came before the search was made to favour stoichiometric faces, and a rerun of most of its cases was still worse than predicting none. The calculated gaps of GaN and AlN are 3.15 and 5.61 eV, against a measured 3.43 (Liu et al., MRS Proceedings) and 6.02 (Physical Review B 82, 075208, 2010). So these values are this method's, and aren't known to be a real contact's.", "properties": {}}, "notes": ["across this face the ordered alloy is a stack of pure planes, and each face is tried with only three of its four endings, so which parent compound's layer the contact meets, and a surplus of up to a plane, needn't be a preference", "on this polar face the barrier is rough, as the potential's slope in the semiconductor's middle is followed in a straight line to the face", "every interface is clean and at 0 K; the search lets the outer 3 to 4 Å of each crystal mix, which for a reactive metal can take up most or all of the contact, as that may be only 11 Å thick", "the search is short and can miss the lowest arrangement, and the barriers have no image lowering or band bending", "the k-mesh is shifted to leave out the zone's centre, so states at a band's very edge aren't sampled; a negative barrier means that the Fermi level lies in the band, and its size is rough", "VASP supplied the band edges' small steps from the k-mesh to the true extrema, and the spin–orbit shift", "the two mixed elements' chemical potentials differ as the energies of formation of AlN and GaN do, or as nearly as the contact allows", "in choosing the cells, any more or less N than a stoichiometric face has was priced at whichever end of the semiconductor's range of chemical potentials favours it least", "AlGaN₂ is an ordered crystal, which stands for the alloy with equal parts", "the search could add or remove outer atoms, so the element that meets the contact needn't be the one that usually ends this face"], "caution": "Some of these results are doubtful; see the notes after them.", "electron_barrier_eV": 0.2, "hole_barrier_eV": 3.98, "hse06_band_gap_eV": 4.18, "interface_energy_J_per_m2": 1.91, "interface_energy_with_no_reservoir_J_per_m2": 2.39, "values_are": "means over the cells", "cells_without_a_result": 0, "barrier_standard_error_eV": 0.19, "barrier_standard_error_is": "from the 0.27 eV by which such a contact's cells usually scatter", "chemical_potentials_against_the_elements_eV": {"Al": -2.6, "Ga": -0.65, "N": -0.65, "Co": -0.49, "Si": -0.49}, "cells": [{"contact_face": "(111)", "contact_strains_percent": [1.5, 1.5], "area_angstrom2": 34.3, "formula": "Al16Co20Ga16N32Si24", "electron_barrier_eV": 0.17, "hole_barrier_eV": 4.01, "interface_energy_J_per_m2": 1.92, "rough_electron_barrier_at_the_opposite_face_eV": 2.12, "k_mesh": [6, 6, 1], "largest_force_eV_per_angstrom": 0.09, "relaxation_settled": true, "thickest_mixed_layer_angstrom": 0.0, "contact_atoms": 44, "contact_atoms_over_3.6_angstrom_from_the_semiconductors": 32, "structure_from_the_learned_potential": {"lattice_angstrom": [[6.291, 0.0, 0.0], [3.145, 5.448, 0.0], [-1.571, -0.909, 35.26]], "species": ["Co", "Si", "Si", "Si", "Co", "Co", "Co", "Co", "Si", "Si", "Si", "Si", "Ga", "Ga", "Ga", "Ga", "N", "N", "N", "N", "Al", "Al", "Al", "Al", "N", "N", "N", "N", "Ga", "Ga", "Ga", "Ga", "N", "N", "N", "N", "Al", "Al", "Al", "Al", "N", "N", "N", "N", "Ga", "Ga", "Ga", "Ga", "N", "N", "N", "N", "Al", "Al", "Al", "Al", "N", "N", "N", "N", "Ga", "Ga", "Ga", "Ga", "N", "N", "N", "N", "Al", "Al", "Al", "Al", "N", "N", "N", "N", "Si", "Si", "Si", "Si", "Co", "Co", "Co", "Si", "Co", "Si", "Si", "Si", "Co", "Co", "Co", "Si", "Co", "Si", "Si", "Si", "Co", "Co", "Co", "Si", "Co", "Si", "Si", "Si", "Co", "Co", "Co", "Si"], "cartesian_positions_angstrom": [[4.718, 0.914, -13.38], [5.311, 3.058, -12.699], [3.132, 4.773, -12.699], [2.563, 0.355, -12.698], [6.896, 1.463, -11.972], [3.151, 2.525, -11.975], [7.249, 4.198, -11.972], [4.716, 4.545, -11.06], [4.715, 0.911, -10.853], [2.126, 1.25, -10.302], [2.575, 3.944, -10.301], [6.302, 2.992, -10.301], [1.628, 0.928, -7.92], [6.285, 3.571, -7.919], [3.1, 3.666, -7.922], [4.719, 0.907, -8.028], [4.662, 2.71, -7.312], [0.016, 0.054, -7.312], [6.332, 5.405, -7.312], [1.574, 2.722, -7.206], [0.005, 0.017, -5.387], [7.865, 2.723, -5.338], [6.306, 5.435, -5.386], [4.702, 2.718, -5.386], [4.718, 0.907, -4.821], [6.277, 3.624, -4.816], [1.586, 0.898, -4.816], [3.146, 3.646, -4.816], [4.718, 0.908, -2.846], [6.291, 3.632, -2.846], [1.573, 0.908, -2.846], [3.145, 3.632, -2.846], [0.0, 0.0, -2.178], [7.864, 2.724, -2.178], [6.291, 5.448, -2.178], [4.718, 2.724, -2.178], [0.0, 0.0, -0.286], [7.864, 2.724, -0.286], [6.291, 5.448, -0.286], [4.718, 2.724, -0.286], [4.718, 0.908, 0.286], [6.291, 3.632, 0.286], [1.573, 0.908, 0.286], [3.145, 3.632, 0.286], [4.718, 0.908, 2.252], [6.291, 3.632, 2.252], [1.573, 0.908, 2.252], [3.145, 3.632, 2.252], [0.0, 0.0, 2.919], [7.864, 2.724, 2.919], [6.291, 5.448, 2.919], [4.718, 2.724, 2.919], [-0.002, -0.002, 4.799], [7.869, 2.723, 4.798], [6.292, 5.449, 4.791], [4.719, 2.73, 4.799], [4.713, 0.912, 5.394], [6.297, 3.635, 5.394], [1.572, 0.901, 5.395], [3.146, 3.632, 5.414], [6.313, 3.637, 7.328], [4.704, 0.928, 7.328], [1.564, 0.889, 7.328], [3.145, 3.634, 7.365], [1.568, 2.689, 8.038], [4.752, 2.741, 8.038], [6.26, 0.024, 8.039], [3.145, 0.002, 8.062], [1.577, 2.631, 9.892], [4.8, 2.778, 9.892], [6.208, 0.048, 9.892], [3.146, 0.003, 9.927], [3.146, 3.634, 10.293], [6.428, 3.654, 10.592], [4.634, 1.019, 10.592], [1.522, 0.783, 10.593], [3.141, 3.637, 11.994], [1.421, 0.443, 12.447], [4.39, 1.277, 12.447], [6.772, 3.74, 12.448], [2.164, 2.359, 13.393], [4.739, 3.425, 13.393], [8.822, 5.128, 13.395], [6.291, 1.822, 14.07], [3.146, 0.005, 14.004], [3.745, 2.108, 15.096], [7.814, 3.883, 15.096], [4.17, 4.92, 15.096], [1.598, 1.656, 15.82], [5.349, 0.521, 15.82], [5.636, 3.287, 15.819], [3.146, 0.005, 16.553], [3.147, 3.638, 16.871], [0.592, 0.336, 17.557], [4.71, 2.052, 17.558], [7.283, 3.075, 17.558], [7.869, 5.323, 18.293], [5.39, 4.152, 18.293], [2.469, 1.434, 18.293], [3.146, 3.636, 19.125], [6.293, 1.821, 19.353], [6.881, 3.977, 20.054], [1.573, 0.232, 20.056], [4.131, 1.252, 20.056], [4.731, 3.506, 20.802], [2.242, 2.328, 20.801], [8.756, 5.072, 20.802], [6.29, 1.819, 21.599]]}, "structure_relaxed_in_r2scan": {"lattice_angstrom": [[6.291, 0.0, 0.0], [3.145, 5.448, 0.0], [-1.579, -0.908, 35.219]], "species": ["Co", "Si", "Si", "Si", "Co", "Co", "Co", "Co", "Si", "Si", "Si", "Si", "Ga", "Ga", "Ga", "Ga", "N", "N", "N", "N", "Al", "Al", "Al", "Al", "N", "N", "N", "N", "Ga", "Ga", "Ga", "Ga", "N", "N", "N", "N", "Al", "Al", "Al", "Al", "N", "N", "N", "N", "Ga", "Ga", "Ga", "Ga", "N", "N", "N", "N", "Al", "Al", "Al", "Al", "N", "N", "N", "N", "Ga", "Ga", "Ga", "Ga", "N", "N", "N", "N", "Al", "Al", "Al", "Al", "N", "N", "N", "N", "Si", "Si", "Si", "Si", "Co", "Co", "Co", "Si", "Co", "Si", "Si", "Si", "Co", "Co", "Co", "Si", "Co", "Si", "Si", "Si", "Co", "Co", "Co", "Si", "Co", "Si", "Si", "Si", "Co", "Co", "Co", "Si"], "cartesian_positions_angstrom": [[4.721, 0.912, -13.375], [5.316, 3.064, -12.692], [3.143, 4.771, -12.691], [2.56, 0.352, -12.692], [6.879, 1.457, -11.951], [3.17, 2.511, -11.951], [7.26, 4.219, -11.95], [4.722, 4.544, -11.028], [4.721, 0.915, -10.883], [2.108, 1.227, -10.318], [2.607, 3.937, -10.317], [6.297, 3.015, -10.318], [1.632, 0.931, -7.933], [6.282, 3.57, -7.933], [3.095, 3.671, -7.932], [4.719, 0.909, -8.08], [4.66, 2.71, -7.3], [0.017, 0.058, -7.3], [6.333, 5.405, -7.3], [1.572, 2.723, -7.195], [0.002, 0.019, -5.397], [7.863, 2.724, -5.343], [6.306, 5.437, -5.398], [4.701, 2.717, -5.398], [4.718, 0.908, -4.803], [6.277, 3.625, -4.799], [1.586, 0.899, -4.799], [3.146, 3.648, -4.799], [4.718, 0.908, -2.846], [6.291, 3.632, -2.846], [1.573, 0.908, -2.846], [3.145, 3.632, -2.846], [0.0, 0.0, -2.178], [7.864, 2.724, -2.178], [6.291, 5.448, -2.178], [4.718, 2.724, -2.178], [0.0, 0.0, -0.286], [7.864, 2.724, -0.286], [6.291, 5.448, -0.286], [4.718, 2.724, -0.286], [4.718, 0.908, 0.286], [6.291, 3.632, 0.286], [1.573, 0.908, 0.286], [3.145, 3.632, 0.286], [4.718, 0.908, 2.252], [6.291, 3.632, 2.252], [1.573, 0.908, 2.252], [3.145, 3.632, 2.252], [0.0, 0.0, 2.919], [7.864, 2.724, 2.919], [6.291, 5.448, 2.919], [4.718, 2.724, 2.919], [-0.005, -0.003, 4.806], [7.869, 2.722, 4.806], [6.29, 5.449, 4.798], [4.717, 2.731, 4.806], [4.712, 0.915, 5.387], [6.299, 3.635, 5.387], [1.57, 0.9, 5.388], [3.145, 3.633, 5.412], [6.319, 3.635, 7.333], [4.702, 0.934, 7.333], [1.559, 0.884, 7.333], [3.145, 3.634, 7.38], [1.571, 2.682, 8.02], [4.756, 2.747, 8.02], [6.252, 0.024, 8.02], [3.145, 0.002, 8.033], [1.583, 2.622, 9.904], [4.801, 2.788, 9.904], [6.194, 0.044, 9.904], [3.144, 0.002, 9.917], [3.144, 3.634, 10.252], [6.433, 3.656, 10.549], [4.627, 1.023, 10.549], [1.519, 0.776, 10.549], [3.144, 3.635, 11.971], [1.417, 0.459, 12.422], [4.402, 1.27, 12.422], [6.758, 3.728, 12.422], [2.134, 2.374, 13.346], [4.741, 3.39, 13.346], [8.848, 5.141, 13.346], [6.289, 1.819, 14.052], [3.144, 0.002, 13.863], [3.731, 2.104, 15.063], [7.814, 3.893, 15.061], [4.176, 4.911, 15.062], [1.604, 1.662, 15.781], [5.348, 0.509, 15.78], [5.624, 3.291, 15.781], [3.143, 0.005, 16.523], [3.143, 3.636, 16.853], [0.59, 0.336, 17.53], [4.706, 2.05, 17.53], [7.278, 3.077, 17.53], [7.867, 5.312, 18.265], [5.376, 4.157, 18.265], [2.476, 1.444, 18.264], [3.143, 3.638, 19.102], [6.288, 1.822, 19.315], [6.876, 3.979, 20.024], [1.572, 0.234, 20.024], [4.125, 1.25, 20.024], [4.73, 3.496, 20.777], [2.228, 2.334, 20.777], [8.763, 5.083, 20.776], [6.288, 1.82, 21.572]]}}, {"contact_face": "(111)", "contact_strains_percent": [1.5, 1.5], "area_angstrom2": 34.3, "formula": "Al16Co21Ga16N33Si24", "electron_barrier_eV": 0.22, "hole_barrier_eV": 3.96, "interface_energy_J_per_m2": 1.89, "rough_electron_barrier_at_the_opposite_face_eV": 2.7, "k_mesh": [6, 6, 1], "largest_force_eV_per_angstrom": 0.059, "relaxation_settled": true, "thickest_mixed_layer_angstrom": 0.0, "contact_atoms": 45, "contact_atoms_over_3.6_angstrom_from_the_semiconductors": 29, "structure_from_the_learned_potential": {"lattice_angstrom": [[6.291, 0.0, 0.0], [3.145, 5.448, 0.0], [4.018, 3.001, 35.562]], "species": ["Co", "Si", "Si", "Si", "Co", "Co", "Co", "Si", "Co", "Si", "Si", "Si", "Co", "N", "N", "Ga", "Ga", "Ga", "Ga", "N", "N", "N", "Al", "Al", "Al", "Al", "N", "N", "N", "N", "Ga", "Ga", "Ga", "Ga", "N", "N", "N", "N", "Al", "Al", "Al", "Al", "N", "N", "N", "N", "Ga", "Ga", "Ga", "Ga", "N", "N", "N", "N", "Al", "Al", "Al", "Al", "N", "N", "N", "N", "Ga", "Ga", "Ga", "Ga", "N", "N", "N", "N", "Al", "Al", "Al", "Al", "N", "N", "N", "N", "Si", "Si", "Si", "Si", "Co", "Co", "Co", "Co", "Si", "Si", "Si", "Si", "Co", "Co", "Co", "Si", "Co", "Si", "Si", "Si", "Co", "Co", "Co", "Si", "Co", "Si", "Si", "Si", "Co", "Co", "Co", "Si"], "cartesian_positions_angstrom": [[8.578, 4.258, -13.686], [4.43, 4.838, -12.975], [1.677, 2.122, -12.964], [3.837, 0.394, -12.97], [6.336, 3.75, -12.33], [6.046, 0.987, -12.224], [3.883, 2.582, -12.185], [8.583, 4.124, -11.362], [2.208, 0.706, -11.187], [4.799, 4.009, -10.484], [6.872, 2.135, -10.486], [4.346, 0.98, -10.52], [0.019, -0.045, -9.729], [6.076, 3.322, -9.573], [0.019, 0.036, -7.366], [1.636, 0.918, -8.037], [6.276, 3.602, -7.754], [4.69, 0.928, -7.958], [3.149, 3.632, -7.98], [6.29, 5.453, -7.276], [7.905, 2.704, -7.285], [4.656, 2.704, -7.219], [0.007, 0.007, -5.398], [7.883, 2.714, -5.374], [6.29, 5.455, -5.371], [4.697, 2.716, -5.344], [4.724, 0.896, -4.817], [6.294, 3.625, -4.836], [1.57, 0.903, -4.821], [3.139, 3.648, -4.814], [4.718, 0.908, -2.846], [6.291, 3.632, -2.846], [1.573, 0.908, -2.846], [3.145, 3.632, -2.846], [0.0, 0.0, -2.178], [7.864, 2.724, -2.178], [6.291, 5.448, -2.178], [4.718, 2.724, -2.178], [0.0, 0.0, -0.286], [7.864, 2.724, -0.286], [6.291, 5.448, -0.286], [4.718, 2.724, -0.286], [4.718, 0.908, 0.286], [6.291, 3.632, 0.286], [1.573, 0.908, 0.286], [3.145, 3.632, 0.286], [4.718, 0.908, 2.252], [6.291, 3.632, 2.252], [1.573, 0.908, 2.252], [3.145, 3.632, 2.252], [0.0, 0.0, 2.919], [7.864, 2.724, 2.919], [6.291, 5.448, 2.919], [4.718, 2.724, 2.919], [0.001, 0.001, 4.789], [7.861, 2.723, 4.799], [6.296, 5.446, 4.799], [4.719, 2.729, 4.799], [4.726, 0.91, 5.397], [6.291, 3.632, 5.406], [1.571, 0.9, 5.398], [3.14, 3.638, 5.397], [4.738, 0.923, 7.331], [3.124, 3.645, 7.331], [1.573, 0.886, 7.331], [6.291, 3.634, 7.349], [3.173, 0.02, 8.023], [4.687, 2.742, 8.023], [1.574, 2.692, 8.024], [-0.001, 0.002, 8.103], [4.642, 2.775, 9.869], [3.227, 0.046, 9.869], [1.57, 2.636, 9.871], [0.001, 0.003, 9.99], [6.291, 3.634, 10.292], [1.656, 0.809, 10.601], [4.764, 1.032, 10.601], [3.018, 3.613, 10.601], [6.289, 3.636, 11.998], [1.898, 0.555, 12.455], [2.675, 3.535, 12.455], [4.864, 1.37, 12.457], [6.896, 2.151, 13.409], [7.272, 4.904, 13.412], [4.699, 3.852, 13.412], [3.146, 1.82, 13.999], [6.29, 0.004, 14.086], [7.915, 3.388, 15.109], [5.265, 2.354, 15.11], [5.692, 5.166, 15.11], [0.941, 1.303, 15.835], [4.693, 0.169, 15.837], [3.8, 3.985, 15.836], [3.145, 1.819, 16.566], [6.292, 3.635, 16.884], [4.726, 5.219, 17.573], [8.446, 4.196, 17.572], [5.7, 1.488, 17.574], [4.045, 3.119, 18.309], [1.569, 1.943, 18.303], [3.821, 0.386, 18.312], [6.285, 3.642, 19.138], [6.291, -0.0, 19.377], [4.723, 1.587, 20.071], [2.161, 0.569, 20.073], [2.556, 3.296, 20.069], [7.193, 4.932, 20.834], [4.707, 3.765, 20.823], [6.968, 2.211, 20.787], [6.286, -0.016, 21.634]]}, "structure_relaxed_in_r2scan": {"lattice_angstrom": [[6.291, 0.0, 0.0], [3.145, 5.448, 0.0], [3.902, 3.087, 35.66]], "species": ["Co", "Si", "Si", "Si", "Co", "Co", "Co", "Si", "Co", "Si", "Si", "Si", "Co", "N", "N", "Ga", "Ga", "Ga", "Ga", "N", "N", "N", "Al", "Al", "Al", "Al", "N", "N", "N", "N", "Ga", "Ga", "Ga", "Ga", "N", "N", "N", "N", "Al", "Al", "Al", "Al", "N", "N", "N", "N", "Ga", "Ga", "Ga", "Ga", "N", "N", "N", "N", "Al", "Al", "Al", "Al", "N", "N", "N", "N", "Ga", "Ga", "Ga", "Ga", "N", "N", "N", "N", "Al", "Al", "Al", "Al", "N", "N", "N", "N", "Si", "Si", "Si", "Si", "Co", "Co", "Co", "Co", "Si", "Si", "Si", "Si", "Co", "Co", "Co", "Si", "Co", "Si", "Si", "Si", "Co", "Co", "Co", "Si", "Co", "Si", "Si", "Si", "Co", "Co", "Co", "Si"], "cartesian_positions_angstrom": [[8.701, 4.167, -13.85], [4.551, 4.757, -13.106], [1.825, 2.03, -13.11], [3.965, 0.31, -13.125], [6.473, 3.675, -12.46], [6.194, 0.93, -12.421], [4.02, 2.483, -12.304], [8.696, 4.01, -11.52], [2.335, 0.641, -11.332], [4.892, 3.927, -10.621], [6.966, 2.065, -10.613], [4.47, 0.85, -10.641], [0.148, -0.103, -10.011], [6.127, 3.222, -9.665], [-0.01, 0.048, -7.182], [1.554, 0.873, -8.02], [6.289, 3.579, -7.835], [4.733, 0.888, -8.0], [3.169, 3.734, -8.043], [6.284, 5.436, -7.316], [7.928, 2.708, -7.321], [4.657, 2.702, -7.268], [-0.001, 0.011, -5.337], [7.889, 2.716, -5.415], [6.289, 5.45, -5.407], [4.694, 2.714, -5.391], [4.704, 0.907, -4.782], [6.294, 3.622, -4.825], [1.585, 0.912, -4.789], [3.143, 3.636, -4.781], [4.718, 0.908, -2.846], [6.291, 3.632, -2.846], [1.573, 0.908, -2.846], [3.145, 3.632, -2.846], [0.0, 0.0, -2.178], [7.864, 2.724, -2.178], [6.291, 5.448, -2.178], [4.718, 2.724, -2.178], [0.0, 0.0, -0.286], [7.864, 2.724, -0.286], [6.291, 5.448, -0.286], [4.718, 2.724, -0.286], [4.718, 0.908, 0.286], [6.291, 3.632, 0.286], [1.573, 0.908, 0.286], [3.145, 3.632, 0.286], [4.718, 0.908, 2.252], [6.291, 3.632, 2.252], [1.573, 0.908, 2.252], [3.145, 3.632, 2.252], [0.0, 0.0, 2.919], [7.864, 2.724, 2.919], [6.291, 5.448, 2.919], [4.718, 2.724, 2.919], [0.0, -0.0, 4.794], [7.859, 2.721, 4.806], [6.296, 5.445, 4.806], [4.718, 2.73, 4.806], [4.728, 0.912, 5.39], [6.291, 3.632, 5.402], [1.572, 0.897, 5.39], [3.137, 3.638, 5.39], [4.743, 0.928, 7.337], [3.116, 3.644, 7.337], [1.578, 0.877, 7.337], [6.291, 3.632, 7.361], [3.184, 0.019, 8.0], [4.683, 2.747, 8.0], [1.57, 2.682, 8.0], [0.0, -0.0, 8.085], [4.633, 2.79, 9.874], [3.246, 0.041, 9.874], [1.559, 2.616, 9.874], [0.0, -0.0, 10.004], [6.291, 3.632, 10.242], [1.667, 0.791, 10.562], [4.773, 1.048, 10.562], [2.997, 3.609, 10.562], [6.291, 3.632, 11.965], [1.94, 0.526, 12.447], [2.632, 3.505, 12.447], [4.866, 1.415, 12.447], [6.94, 2.135, 13.333], [7.263, 4.942, 13.334], [4.671, 3.818, 13.334], [3.145, 1.817, 14.028], [6.291, -0.001, 14.024], [7.903, 3.387, 15.066], [5.274, 2.358, 15.067], [5.699, 5.148, 15.067], [0.938, 1.305, 15.767], [4.694, 0.156, 15.77], [3.81, 3.984, 15.769], [3.148, 1.815, 16.533], [6.292, 3.631, 16.848], [4.724, 5.217, 17.528], [8.45, 4.195, 17.528], [5.705, 1.479, 17.53], [4.06, 3.11, 18.257], [1.573, 1.955, 18.253], [3.814, 0.377, 18.259], [6.288, 3.636, 19.102], [6.292, -0.004, 19.314], [4.726, 1.583, 20.024], [2.16, 0.562, 20.027], [2.558, 3.293, 20.021], [7.208, 4.927, 20.783], [4.701, 3.771, 20.77], [6.958, 2.196, 20.75], [6.284, -0.001, 21.588]]}}], "notes_on_the_results": {"notes": ["at electron barriers under 0.21 eV the Fermi level is inside r²SCAN's own conduction band, whose electrons may hold the barrier up", "the search could add or remove atoms at the chemical potentials given, as if from a reservoir, and the interface energy includes what that gained; had the two crystals been their only source, with pure elements left over or the alloy's proportions shifted, the same cells would give 2.39 J/m², or less if those elements reacted in turn"]}, "run_times": ["structure search with the learned potential PET-MAD, 2 runs (108 to 110 atoms): 369 to 834 s each on 16 vCPUs (AMD EPYC, Intel Xeon).", "r²SCAN relaxation in our DFT code, 2 runs (108 to 110 atoms): 401 to 502 s each on 16 vCPUs (AMD EPYC).", "r²SCAN single point in our DFT code (108 atoms): 655 s on 16 vCPUs (AMD EPYC).", "r²SCAN single point in our DFT code (110 atoms): 129 s on 16 vCPUs (AMD EPYC)."]}